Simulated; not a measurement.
{"formula": "Sm2Ru5Ga9", "space_group": "I4/mmm", "property": "electric field gradients and quadrupole couplings", "method": {"name": "r²SCAN", "program": "our DFT code", "known_error": "In our tests on 74 crystals, 83 quadrupole couplings of various elements lay typically 10% from the measured ones, and within 25% four times in five, though small ones can be far off."}, "notes": ["The gradients are for atoms at rest. Vzz is the tensor's principal value of largest size. A coupling is the size of eQVzz/h, for the isotope's tabulated quadrupole moment Q (Stone, IAEA, INDC(NDS)-0833, 2021). A site's number counts its element's sites in the structure's order.", "In our tests on five metals of lanthanides with 4f in the core, each relaxed in both codes, our DFT code's and VASP's gradients at atoms other than the lanthanide and Pt differed by up to a quarter, and small ones and their asymmetries by more.", "Any hyperfine field from the 4f moments of Sm is left out.", "The remaining notes are on the crystal's structure and ground state.", "Sm is calculated as trivalent, with its 4f electrons held in the core, so their moment and levels are left out. Its PAW file is pslibrary's, regenerated with an added f projector that was set by agreement with VASP."], "caution": "Some of these results are doubtful; see the notes after them.", "structure": {"cell": {"a": 6.156, "c": 13.508}, "sites": [["Sm", "4c", 0, 0.5, 0], ["Ru", "2a", 0, 0, 0], ["Ru", "4d", 0, 0.5, 0.25], ["Ru", "4e", 0, 0, 0.3212], ["Ga", "2b", 0, 0, 0.5], ["Ga", "16m", 0.2085, 0.2085, 0.1507]], "relaxed_in": "r²SCAN", "starting_structure": "a measured one from the Crystallography Open Database"}, "values": {"sites": {"Sm": {"Vzz_1e21_V_per_m2": null}, "Ru1": {"Vzz_1e21_V_per_m2": 1.47, "asymmetry": 0.0, "isotope": "101Ru", "quadrupole_coupling_size_MHz": 16.3, "highest_NQR_line_MHz": 4.89}, "Ru2": {"Vzz_1e21_V_per_m2": -7.16, "asymmetry": 0.0, "isotope": "101Ru", "quadrupole_coupling_size_MHz": 79.6, "highest_NQR_line_MHz": 23.9}, "Ru3": {"Vzz_1e21_V_per_m2": -4.58, "asymmetry": 0.0, "isotope": "101Ru", "quadrupole_coupling_size_MHz": 50.9, "highest_NQR_line_MHz": 15.3}, "Ga1": {"Vzz_1e21_V_per_m2": -16.9, "asymmetry": 0.0, "Vzz_axis": "along c (towards a neighbouring Ru)", "isotope": "69Ga", "quadrupole_coupling_size_MHz": 70.1, "highest_NQR_line_MHz": 35.0}, "Ga2": {"Vzz_1e21_V_per_m2": 6.0, "asymmetry": 0.41, "Vzz_axis": "at 49° to its shortest bond (to Ru)", "isotope": "69Ga", "quadrupole_coupling_size_MHz": 24.8, "highest_NQR_line_MHz": 12.7}}}, "ground_state": {"method": "r²SCAN", "program": "our DFT code", "energy_above_hull_meV_per_atom": 0, "magnetic_order_without_4f_moments": "none"}, "notes_on_the_results": {"notes": ["In 10²¹ V/m², Vzz comes out as +20.3 (asymmetry 0.95) at Sm. That isn't given as a value, since the 4f electrons are frozen as a round shell, which leaves out their own gradient.", "By Löwdin's projections, Ga1's p orbital along the axis of Vzz holds 0.78 electrons, and the two across it 0.56 each on average; Ga2's p orbital along the axis of Vzz holds 0.69 electrons, and the two across it 0.76 each on average. These counts move charge from anions to cations, so they compare only between sites with like neighbours, and to about 0.03 electron. In our tests such counts followed large changes of a gradient, but not always those of about 10%.", "At Ru1, Ru2 and Ru3, a coarser mesh of k-points may change the gradient by up to a quarter, or by 0.04 × 10²¹ V/m² where it is small.", "Where the asymmetry is near 1, Vzz's sign and axis say little."]}, "run_times": {"this_property": ["Our DFT code, r²SCAN single point with electric field gradients (16 atoms, 864 k-points): 23 s on 16 vCPUs (AMD EPYC).", "Our DFT code, r²SCAN single point with electric field gradients (16 atoms, 392 k-points): 44 s on 4 vCPUs (AMD EPYC).", "Our DFT code, r²SCAN single point (16 atoms, 392 k-points): 65 s on 4 vCPUs (AMD EPYC).", "Together these used 13 vCPU-minutes."]}}